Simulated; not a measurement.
{"formula": "BaSiO3", "space_group": "P2_1/c", "property": "Bader charges", "method": {"name": "r²SCAN, with Bader's analysis of the density", "program": "our DFT code", "known_error": "In our tests on over 100 crystals, our DFT code's and VASP's mean charges of an element differed by 0.01 e in the median, and by about 0.3 e at most, in perchlorates, where our DFT code's match a calculation with all the electrons."}, "notes": ["Sites are numbered by element in the order of the structure's list, and are given only where an element's atoms differ by 0.05 e or more.", "A Bader charge is not an oxidation state: in a salt it's usually smaller, and in an alloy it also counts how the atoms share the space.", "Our own script averages the atoms' charges, and gives any maximum of the density on a bond between two like atoms of a non-metal or metalloid to those atoms.", "The remaining notes are on the crystal's structure and ground state.", "The gap in r²SCAN is typically 20 to 30% too narrow, by our tests."], "caution": "The crystal's structure or ground state is in some doubt; see the notes after the results.", "values": {"mean_charges_e": {"Ba": 1.64, "Si": 3.3, "O": -1.65}, "charges_of_unlike_sites_e": {"O1": -1.62, "O2": -1.62, "O3": -1.7, "O4": -1.7, "O5": -1.62, "O6": -1.62}, "mean_basin_volumes_Å3": {"Ba": 24.1, "Si": 2.9, "O": 16.7}}, "structure": {"cell": {"a": 7.821, "b": 6.308, "c": 14.231, "beta": 118.38}, "sites": [["Ba", "4e", 0.2111, 0.0994, 0.1246], ["Ba", "4e", 0.2569, 0.5949, 0.334], ["Si", "4e", 0.1704, 0.0877, 0.4095], ["Si", "4e", 0.4523, 0.6478, 0.1123], ["O", "4e", 0.0265, 0.6085, 0.8566], ["O", "4e", 0.0676, 0.1868, 0.8984], ["O", "4e", 0.3125, 0.0917, 0.3496], ["O", "4e", 0.327, 0.057, 0.5387], ["O", "4e", 0.3971, 0.6365, 0.5457], ["O", "4e", 0.4356, 0.6637, 0.2197]], "relaxed_in": "r²SCAN", "starting_structure": "a calculated one from the Materials Project"}, "ground_state": {"method": "r²SCAN", "program": "our DFT code", "energy_above_hull_meV_per_atom": 25, "magnetic_order": "none"}, "notes_on_the_results": {"notes": ["The remaining notes are on the crystal's structure and ground state.", "The crystal lies 25 meV per atom above another structure of this formula, one from the Materials Project in space group C2/c.", "Another structure of this formula, one from the Materials Project in space group P2_12_12_1, lies 10 meV per atom below the crystal."]}, "run_times": {"this_property": ["Our DFT code, r²SCAN single point with Bader charges (40 atoms, 60 k-points): 26 s on 16 vCPUs (AMD EPYC)."]}}